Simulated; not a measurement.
{"formula": "Li6CuF12", "space_group": "R-3", "property": "plasma frequency and Fermi velocity", "method": {"name": "r²SCAN", "program": "The DFT code and BoltzTraP2 26.3.1", "known_error": "In our tests on 28 metals, its plasma frequencies missed the measured ones by 13% in the median and were mostly too high, most of all in the magnets Fe and FeSn, at 1.7 and 2.6 times the measured."}, "notes": ["BoltzTraP2 interpolated the bands from 586 irreducible k-points. The sums over the Fermi surface are at 300 K, without spin–orbit coupling. The plasma frequency is Drude's, unscreened. All electrons are taken to have one mean free path λ, which isn't calculated. Correlations that make electrons heavier are left out.", "These are the figures of the magnetic order that is given, and can change much with that order.", "The remaining notes are on the crystal's structure and ground state.", "Without a U, r²SCAN can turn an insulating oxide or halide with moments into a metal.", "r²SCAN can give a metal moments that are too large, or that the real one lacks, and can choose the wrong order."], "values": {"plasma_frequency_eV": 0.47, "rms_fermi_velocity_1e5_m_per_s": 0.34, "resistivity_times_mean_free_path_1e-16_ohm_m2": 82.0, "lowest_plasma_frequency_eV": 0.41, "highest_plasma_frequency_eV": 0.57, "resistivity_times_mean_free_path_along_best_axis_1e-16_ohm_m2": 57.2, "resistivity_times_mean_free_path_along_worst_axis_1e-16_ohm_m2": 105, "spin_polarisation_of_current_percent": -100}, "structure": {"cell": {"a": 8.694, "c": 8.649}, "sites": [["Li", "18f", 0.0158, 0.2339, 0.6249], ["Cu", "3a", 0, 0, 0], ["F", "18f", -0.0016, 0.8318, 0.1184], ["F", "18f", 0.0141, 0.2184, 0.3941]], "relaxed_in": "r²SCAN", "starting_structure": "a calculated one from the Alexandria database"}, "ground_state": {"method": "r²SCAN", "program": "dft", "energy_above_hull_meV_per_atom": 112, "magnetic_order": "ferromagnetic"}, "notes_on_the_results": {"notes": ["The plasma frequency is 0.41 eV in the ab plane and 0.57 along c, with a root mean square of 0.47.", "The resistivity times λ is 105 × 10⁻¹⁶ Ω m² in the ab plane and 57.2 along c, with a harmonic mean of 82.0.", "The mean plasma frequency is 0.00 eV for the majority spin and 0.47 eV for the minority spin, which add in squares. In these sums the two spins have 0.00 and 0.70 states per eV and atom. With one relaxation time, the current's spin polarisation is 100%, in favour of the minority spin.", "The remaining notes are on the crystal's structure and ground state.", "The ground state's Fermi level lies about 0.1 eV below a gap of about 0.3 eV, with 1 hole between them for every 19 atoms."]}, "run_times": {"this_property": ["r²SCAN single point with band energies, 6 runs (19 atoms, 540 k-points, spin-polarised): from 25 s (bands at 78 k-points) to 58 s (bands at 222 k-points) on 16 vCPUs (Intel Xeon), summing to 4.3 min.", "BoltzTraP2, band interpolation and Boltzmann transport, 3 runs (19 atoms, 9 bands): from 3 s (78 irreducible k-points) to 6 s (586 irreducible k-points) on 4 vCPUs (AMD EPYC), summing to 13 s.", "Together these used 70 vCPU-minutes."]}}